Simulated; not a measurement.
{"formula": "Ba4Sb2SiSe11", "space_group": "Cmc2_1", "property": "orbital make-up of the electronic states", "method": {"name": "r²SCAN+rVV10, with Löwdin's projections of the states", "program": "our DFT code", "known_error": "In our tests on 61 crystals, our DFT code and VASP agreed within 0.05 eV on a centre and 1 point on a share nine times in ten, but another choice of orbitals often changes a share by 10 to 60% of itself, and typically moves a centre by 0.1 eV, or by 0.3 for an early metal's d and 0.7 for a metal's p."}, "notes": ["Our DFT code projects the states on free atoms' orbitals, made orthogonal by Löwdin's method, and our own script averages over energy, so counts and shares are approximate.", "A shell's centre is the mean energy of the middle 80% of its filled states, over all its element's atoms, and its marks are the means around their 10% and 90% points. Its count includes its share of the bonds, so a formally empty shell has one too.", "Energies are from the valence-band top, and states are counted down to −17 eV. A shell may have gaps between its marks, so its centre is a mean and needn't be a level. Weight in a distant band can pull a mark far out, and the centre too.", "The shares of the highest filled and the lowest empty state are means over any states that are degenerate with them. Those within 0.3 eV can differ, since a flatter band nearby can outweigh that state.", "The rest of the states lies in shells that aren't named, such as most elements' outer s, or in no orbital, as between the atoms. Most metals' empty p shells aren't projected on, so their neighbours' counts and shares take in part of that weight.", "The empty d shell of Ba is projected on for the shares, and not for the counts.", "The d shell of Ba is wide enough to take in part of the neighbours' states, so its weight in the filled states can be too high.", "These states are calculated without spin–orbit coupling, which would split Ba 5p, Sb 5p and Se 4p.", "The remaining notes are on the crystal's structure and ground state.", "The gap in r²SCAN+rVV10 is typically 20 to 30% too narrow, by our tests."], "structure": {"cell": {"a": 9.426, "b": 25.614, "c": 8.781}, "sites": [["Ba", "8b", 0.2456, 0.0384, 0], ["Ba", "8b", 0.247, 0.2904, 0.2633], ["Sb", "4a", 0, 0.1489, 0.3315], ["Sb", "4a", 0, 0.3551, 0.8311], ["Si", "4a", 0, 0.4206, 0.1725], ["Se", "4a", 0, 0.0299, 0.2838], ["Se", "4a", 0, 0.0538, 0.6553], ["Se", "4a", 0, 0.1162, 0.8557], ["Se", "4a", 0, 0.2335, 0.4911], ["Se", "4a", 0, 0.268, 0.9726], ["Se", "4a", 0, 0.3753, 0.3922], ["Se", "4a", 0, 0.4941, 0.7445], ["Se", "8b", 0.191, 0.4003, 0.0245], ["Se", "8b", 0.2179, 0.164, 0.1578]], "relaxed_in": "r²SCAN+rVV10", "starting_structure": "a calculated one from the Materials Project"}, "values": {"filled_shells": {"Ba 5p": {"electrons_per_atom": 6.0, "centre_eV": -12.95, "lower_mark_eV": -13.6, "upper_mark_eV": -12.3}, "Sb 5s": {"electrons_per_atom": 1.8, "centre_eV": -8.62, "lower_mark_eV": -13.3, "upper_mark_eV": -2.0}, "Sb 5p": {"electrons_per_atom": 2.6, "centre_eV": null, "lower_mark_eV": null, "upper_mark_eV": -1.3}, "Si 3p": {"electrons_per_atom": 2.4, "centre_eV": null, "lower_mark_eV": null, "upper_mark_eV": -2.9}, "Se 4p": {"electrons_per_atom": 4.8, "centre_eV": -2.48, "lower_mark_eV": -5.4, "upper_mark_eV": -0.9}}, "shares_within_0.3_eV_of_the_valence_band_top_percent": {"Se 4p": 86, "Ba 5d": 4, "Sb 5p": 4, "Sb 5s": 2, "the rest": 4}, "shares_within_0.3_eV_of_the_conduction_band_bottom_percent": {"Se 4p": 61, "Sb 5p": 11, "Ba 5d": 9, "Sb 5s": 6, "Si 3p": 1, "the rest": 12}, "shares_of_the_highest_filled_state_percent": {"Se 4p": 94, "Ba 5d": 3, "Sb 5p": 1, "the rest": 3}, "shares_of_the_lowest_empty_state_percent": {"Se 4p": 55, "Sb 5p": 18, "Ba 5d": 6, "Sb 5s": 6, "the rest": 15}}, "ground_state": {"method": "r²SCAN+rVV10", "program": "our DFT code", "energy_above_hull_meV_per_atom": 0, "magnetic_order": "none"}, "notes_on_the_results": {"notes": ["Part of Sb 5p lies far down, among the s bands, which pull its lower mark down to −11.1 eV, and can pull its centre too, which comes out at −3.96 eV, so neither is given as a value.", "Part of Si 3p lies far down, among the s bands, which pull its lower mark down to −13.5 eV, and can pull its centre too, which comes out at −6.56 eV, so neither is given as a value.", "The highest energy at which Ba 5p holds most of the states is −12.56 eV, with no empty range between that and the next filled states."]}, "run_times": {"this_property": ["Our DFT code, r²SCAN+rVV10 single point with density of states, 2 runs (36 atoms, 3×3×3 k-mesh, 7×7×7 k-mesh for the density of states): 8.5 to 10 min each on 16 vCPUs (AMD EPYC).", "Of these, the runs added for the analysis of the shells (methods run: r²SCAN+rVV10) used 2.7 vCPU-hours.", "Of these, the runs added for the analysis of the band edges (methods run: r²SCAN+rVV10) used 2.3 vCPU-hours.", "A calculation may also rest on runs that weren't added for it."]}}